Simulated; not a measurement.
{"material": "Ag(111) on B-ended MgB₂(0001) (aluminium diboride structure)", "family": "metal films on ceramics with which they would react", "design": {"metal": "Ag(111)", "substrate": "MgB2(0001):B"}, "interface": "Ag(111) on B-ended MgB₂(0001) (aluminium diboride structure)", "metal_structure": "fcc", "model": "A clean film on a clean face, at 0 K. It is strained to a common cell with at least six of its atoms to a layer, and never to a smaller one or a multiple of that, even where the two lattices match, so it usually meets the face at many different sites. The work of adhesion is the work to part them, or twice the metal's surface energy if that is less. The contact angle follows from it by the Young–Dupré equation.", "method": "r²SCAN+rVV10 with PAW at 450 eV, in the DFT code. The learned potential PET-MAD searched for the face's reconstruction and the film's placing, and DFT relaxed the lowest that it found, with the ceramic's lower half held and the film's outer layers rigid. There is no dipole correction. Each material's crystal and surface energy, and an insulator's band edges, were calculated once beforehand, and aren't among this design's timed runs.", "check_against_measurements": {"summary": "This method failed its check. On 45 pairs that would react, changes in the work of adhesion were 1.3 J/m² from those of liquid drops, mostly read at second hand, where 0.45 was allowed and predicting none gives 0.94. Under half of the large changes had the right sign. The drops' works were divided by 0.78, for temperature. A real drop lies on the products of its reaction, while this film lies on the unreacted crystal. The angle was not scored, and the height and any barrier are unchecked.", "properties": {}}, "warnings": ["This face's ending names its highest atoms, or an ionic crystal's highest cation, which needn't make up its whole outer plane."], "work_of_adhesion_J_per_m2": 2.48, "work_to_part_J_per_m2": 2.64, "work_to_part_before_sides_relax_J_per_m2": 2.67, "work_to_part_by_PET_MAD_J_per_m2": 2.36, "given_back_as_sides_relax_J_per_m2": {"film": 0.01, "ceramic": 0.01}, "contact_angle_degrees": 0, "metal_surface_energy_J_per_m2": 1.24, "ceramic_surface_energy_mean_of_both_faces_J_per_m2": 2.31, "first_layer_above_highest_ceramic_atom_angstrom": 2.07, "first_layer_to_nearest_ceramic_atom": {"Ag–Mg": {"least_angstrom": 3.73, "mean_angstrom": 3.99, "film_atoms": 13, "film_atoms_near_the_least": 8, "near_means_within_angstrom": 0.35}, "Ag–B": {"least_angstrom": 2.25, "mean_angstrom": 2.34, "film_atoms": 13, "film_atoms_near_the_least": 13, "near_means_within_angstrom": 0.35}}, "in_the_top_angstrom_of_a_cell_of_the_bare_face": "2 B", "area_angstrom2": 97.8, "film_principal_strains": [0.0227, 0.0227], "angle_as_laid_between_film_shortest_in_plane_bond_and_face_shortest_repeat_degrees": 16.1, "k_mesh": [3, 3, 1], "crystals": ["MgB₂ is indexed in P6/mmm, with a = 3.067 Å, c = 3.504 Å, as DFT relaxed it. It started from the Crystallography Open Database's entry 1000026, which PET-MAD relaxed first."], "structure_relaxed_by_PET_MAD": {"cell_angstrom": [[0.0, -10.626, 0.0], [9.202, -5.313, 0.0], [0.0, 0.0, 28.726]], "elements": ["Mg", "Mg", "Mg", "Mg", "Mg", "Mg", "Mg", "Mg", "Mg", "Mg", "Mg", "Mg", "B", "B", "B", "B", "B", "B", "B", "B", "B", "B", "B", "B", "B", "B", "B", "B", "B", "B", "B", "B", "B", "B", "B", "B", "Mg", "Mg", "Mg", "Mg", "Mg", "Mg", "Mg", "Mg", "Mg", "Mg", "Mg", "Mg", "B", "B", "B", "B", "B", "B", "B", "B", "B", "B", "B", "B", "B", "B", "B", "B", "B", "B", "B", "B", "B", "B", "B", "B", "Mg", "Mg", "Mg", "Mg", "Mg", "Mg", "Mg", "Mg", "Mg", "Mg", "Mg", "Mg", "B", "B", "B", "B", "B", "B", "B", "B", "B", "B", "B", "B", "B", "B", "B", "B", "B", "B", "B", "B", "B", "B", "B", "B", "Ag", "Ag", "Ag", "Ag", "Ag", "Ag", "Ag", "Ag", "Ag", "Ag", "Ag", "Ag", "Ag", "Ag", "Ag", "Ag", "Ag", "Ag", "Ag", "Ag", "Ag", "Ag", "Ag", "Ag", "Ag", "Ag", "Ag", "Ag", "Ag", "Ag", "Ag", "Ag", "Ag", "Ag", "Ag", "Ag", "Ag", "Ag", "Ag", "Ag", "Ag", "Ag", "Ag", "Ag", "Ag", "Ag", "Ag", "Ag", "Ag", "Ag", "Ag", "Ag"], "positions_angstrom": [[7.669, -13.281, 5.5], [6.136, -10.625, 5.5], [3.068, -10.625, 5.5], [7.669, -7.968, 5.5], [4.602, -7.968, 5.5], [1.534, -7.968, 5.5], [6.136, -5.312, 5.5], [3.068, -5.312, 5.5], [0.001, -5.312, 5.5], [4.602, -13.281, 5.5], [1.534, -2.655, 5.5], [0.001, -10.625, 5.5], [4.599, -11.509, 7.184], [3.066, -8.853, 7.184], [9.201, -14.166, 7.184], [4.599, -6.196, 7.184], [1.532, -6.196, 7.184], [7.667, -11.509, 7.184], [3.066, -3.54, 7.184], [9.201, -8.853, 7.184], [6.133, -8.853, 7.184], [1.532, -11.509, 7.184], [7.667, -6.196, 7.184], [6.133, -14.166, 7.184], [6.138, -12.398, 7.185], [4.604, -9.741, 7.185], [1.536, -9.741, 7.185], [6.138, -7.085, 7.185], [3.07, -7.085, 7.185], [0.003, -7.085, 7.185], [4.604, -4.428, 7.185], [1.536, -4.428, 7.185], [7.671, -9.741, 7.185], [3.07, -12.398, 7.185], [0.003, -1.772, 7.185], [7.671, -15.054, 7.185], [7.669, -13.283, 8.928], [6.135, -10.626, 8.928], [3.068, -10.626, 8.928], [7.669, -7.97, 8.928], [4.601, -7.97, 8.928], [1.534, -7.97, 8.928], [6.135, -5.313, 8.928], [3.068, -5.313, 8.928], [0.0, -5.313, 8.928], [4.601, -2.656, 8.928], [1.534, -2.656, 8.928], [0.0, 0.0, 8.928], [4.599, -11.515, 10.632], [3.066, -8.857, 10.637], [-0.001, -8.859, 10.648], [4.602, -6.2, 10.64], [1.533, -6.202, 10.642], [7.67, -11.517, 10.635], [3.066, -3.544, 10.641], [0.001, -3.544, 10.64], [6.136, -8.856, 10.631], [1.531, -0.887, 10.644], [7.67, -6.2, 10.647], [6.136, -3.546, 10.642], [6.136, -12.401, 10.641], [4.601, -9.744, 10.641], [1.532, -9.744, 10.645], [6.137, -7.087, 10.641], [3.067, -7.09, 10.634], [-0.001, -7.089, 10.64], [4.604, -4.431, 10.634], [1.533, -4.429, 10.63], [7.669, -9.742, 10.639], [3.068, -1.773, 10.637], [0.0, -1.772, 10.644], [7.67, -4.431, 10.647], [7.671, -13.294, 12.381], [6.136, -10.631, 12.357], [3.06, -10.629, 12.37], [7.671, -7.97, 12.371], [4.6, -7.972, 12.361], [1.528, -7.98, 12.375], [6.141, -5.316, 12.378], [3.069, -5.318, 12.356], [-0.003, -5.318, 12.362], [4.603, -13.287, 12.362], [1.531, -2.655, 12.368], [-0.002, -10.628, 12.392], [4.602, -11.511, 14.049], [3.088, -8.86, 14.054], [0.01, -8.859, 14.102], [4.602, -6.202, 14.019], [1.54, -6.206, 14.003], [7.664, -11.517, 14.054], [3.064, -3.546, 14.0], [-0.008, -3.565, 14.036], [6.135, -8.867, 14.056], [1.538, -11.525, 14.078], [7.659, -6.213, 14.094], [6.125, -14.154, 14.065], [6.137, -12.399, 14.019], [4.601, -9.75, 13.998], [1.542, -9.754, 14.085], [6.113, -7.091, 14.046], [3.062, -7.088, 14.046], [0.011, -7.073, 14.065], [4.593, -4.437, 14.058], [1.538, -4.434, 14.052], [7.669, -9.743, 14.016], [3.076, -12.419, 14.044], [-0.001, -1.789, 14.084], [7.663, -15.055, 14.108], [9.811, -18.911, 16.208], [9.082, -16.042, 16.029], [8.316, -13.164, 16.158], [7.635, -20.969, 16.242], [6.962, -18.135, 16.187], [12.606, -19.742, 16.238], [11.922, -16.838, 16.211], [11.19, -13.966, 16.19], [10.461, -21.747, 16.232], [6.197, -15.267, 16.157], [14.693, -17.681, 16.233], [14.033, -25.439, 16.242], [13.296, -22.606, 16.235], [9.298, -20.532, 18.547], [8.595, -17.664, 18.503], [7.886, -14.833, 18.48], [7.178, -11.975, 18.539], [6.47, -19.718, 18.547], [12.124, -21.366, 18.554], [11.426, -18.501, 18.541], [10.693, -15.642, 18.505], [9.994, -23.407, 18.526], [14.962, -22.18, 18.524], [14.263, -19.334, 18.539], [13.54, -16.461, 18.549], [12.821, -24.229, 18.546], [8.82, -22.183, 20.874], [8.112, -19.322, 20.874], [7.404, -16.462, 20.874], [6.696, -13.601, 20.874], [5.988, -10.74, 20.874], [11.651, -23.001, 20.874], [10.944, -20.14, 20.874], [10.236, -17.279, 20.874], [9.528, -14.418, 20.874], [14.483, -23.818, 20.874], [13.775, -20.957, 20.874], [13.067, -18.096, 20.874], [12.359, -15.236, 20.874], [9.764, -18.914, 23.226], [9.056, -16.053, 23.226], [8.348, -13.192, 23.226], [7.64, -20.957, 23.226], [6.932, -18.096, 23.226], [12.595, -19.731, 23.226], [11.887, -16.87, 23.226], [11.18, -14.009, 23.226], [10.472, -21.775, 23.226], [6.224, -15.236, 23.226], [14.719, -17.688, 23.226], [14.011, -25.453, 23.226], [13.303, -22.592, 23.226]]}, "structure_relaxed_by_DFT": {"cell_angstrom": [[0.0, -10.626, 0.0], [9.202, -5.313, 0.0], [0.0, 0.0, 28.726]], "elements": ["Mg", "Mg", "Mg", "Mg", "Mg", "Mg", "Mg", "Mg", "Mg", "Mg", "Mg", "Mg", "B", "B", "B", "B", "B", "B", "B", "B", "B", "B", "B", "B", "B", "B", "B", "B", "B", "B", "B", "B", "B", "B", "B", "B", "Mg", "Mg", "Mg", "Mg", "Mg", "Mg", "Mg", "Mg", "Mg", "Mg", "Mg", "Mg", "B", "B", "B", "B", "B", "B", "B", "B", "B", "B", "B", "B", "B", "B", "B", "B", "B", "B", "B", "B", "B", "B", "B", "B", "Mg", "Mg", "Mg", "Mg", "Mg", "Mg", "Mg", "Mg", "Mg", "Mg", "Mg", "Mg", "B", "B", "B", "B", "B", "B", "B", "B", "B", "B", "B", "B", "B", "B", "B", "B", "B", "B", "B", "B", "B", "B", "B", "B", "Ag", "Ag", "Ag", "Ag", "Ag", "Ag", "Ag", "Ag", "Ag", "Ag", "Ag", "Ag", "Ag", "Ag", "Ag", "Ag", "Ag", "Ag", "Ag", "Ag", "Ag", "Ag", "Ag", "Ag", "Ag", "Ag", "Ag", "Ag", "Ag", "Ag", "Ag", "Ag", "Ag", "Ag", "Ag", "Ag", "Ag", "Ag", "Ag", "Ag", "Ag", "Ag", "Ag", "Ag", "Ag", "Ag", "Ag", "Ag", "Ag", "Ag", "Ag", "Ag"], "positions_angstrom": [[7.669, -13.281, 5.5], [6.136, -10.625, 5.5], [3.068, -10.625, 5.5], [7.669, -7.968, 5.5], [4.602, -7.968, 5.5], [1.534, -7.968, 5.5], [6.136, -5.312, 5.5], [3.068, -5.312, 5.5], [0.001, -5.312, 5.5], [4.602, -13.281, 5.5], [1.534, -2.655, 5.5], [0.001, -10.625, 5.5], [4.599, -11.509, 7.184], [3.066, -8.853, 7.184], [9.201, -14.166, 7.184], [4.599, -6.196, 7.184], [1.532, -6.196, 7.184], [7.667, -11.509, 7.184], [3.066, -3.54, 7.184], [9.201, -8.853, 7.184], [6.133, -8.853, 7.184], [1.532, -11.509, 7.184], [7.667, -6.196, 7.184], [6.133, -14.166, 7.184], [6.138, -12.398, 7.185], [4.604, -9.741, 7.185], [1.536, -9.741, 7.185], [6.138, -7.085, 7.185], [3.07, -7.085, 7.185], [0.003, -7.085, 7.185], [4.604, -4.428, 7.185], [1.536, -4.428, 7.185], [7.671, -9.741, 7.185], [3.07, -12.398, 7.185], [0.003, -1.772, 7.185], [7.671, -15.054, 7.185], [7.669, -13.283, 8.928], [6.135, -10.626, 8.928], [3.068, -10.626, 8.928], [7.669, -7.97, 8.928], [4.601, -7.97, 8.928], [1.534, -7.97, 8.928], [6.135, -5.313, 8.928], [3.068, -5.313, 8.928], [0.0, -5.313, 8.928], [4.601, -2.656, 8.928], [1.534, -2.656, 8.928], [0.0, 0.0, 8.928], [4.601, -11.508, 10.661], [3.069, -8.85, 10.663], [0.001, -8.855, 10.666], [4.607, -6.194, 10.663], [1.536, -6.198, 10.663], [7.671, -11.513, 10.662], [3.068, -3.538, 10.662], [0.003, -3.539, 10.663], [6.14, -8.851, 10.661], [1.533, -0.879, 10.664], [7.674, -6.194, 10.665], [6.138, -3.541, 10.664], [6.141, -12.396, 10.663], [4.603, -9.739, 10.663], [1.533, -9.739, 10.664], [6.139, -7.081, 10.663], [3.067, -7.084, 10.662], [-0.0, -7.082, 10.664], [4.608, -4.428, 10.662], [1.536, -4.422, 10.66], [7.671, -9.735, 10.663], [3.072, -1.767, 10.663], [0.003, -1.764, 10.664], [7.673, -4.426, 10.666], [7.679, -13.286, 12.419], [6.141, -10.624, 12.408], [3.064, -10.623, 12.412], [7.674, -7.956, 12.414], [4.607, -7.964, 12.408], [1.534, -7.974, 12.415], [6.149, -5.305, 12.418], [3.074, -5.309, 12.407], [0.004, -5.312, 12.408], [4.61, -13.279, 12.409], [1.532, -2.647, 12.411], [0.001, -10.621, 12.426], [4.603, -11.504, 14.127], [3.09, -8.856, 14.128], [0.019, -8.855, 14.17], [4.611, -6.182, 14.099], [1.551, -6.202, 14.085], [7.678, -11.509, 14.129], [3.064, -3.534, 14.08], [-0.008, -3.552, 14.109], [6.138, -8.853, 14.135], [1.53, -11.518, 14.146], [7.665, -6.194, 14.168], [6.138, -14.142, 14.14], [6.155, -12.385, 14.101], [4.603, -9.745, 14.078], [1.543, -9.754, 14.152], [6.119, -7.072, 14.123], [3.069, -7.084, 14.119], [0.022, -7.068, 14.14], [4.604, -4.419, 14.133], [1.54, -4.422, 14.13], [7.67, -9.726, 14.093], [3.078, -12.41, 14.114], [-0.005, -1.772, 14.155], [7.677, -15.042, 14.178], [9.858, -18.883, 16.242], [9.084, -16.037, 16.15], [8.255, -13.182, 16.189], [7.629, -20.979, 16.295], [7.006, -18.163, 16.222], [12.618, -19.762, 16.298], [11.931, -16.788, 16.24], [11.135, -13.92, 16.213], [10.433, -21.73, 16.288], [6.203, -15.327, 16.192], [14.666, -17.708, 16.282], [14.031, -25.424, 16.305], [13.29, -22.621, 16.286], [9.293, -20.518, 18.565], [8.6, -17.668, 18.524], [7.878, -14.837, 18.505], [7.167, -11.976, 18.558], [6.468, -19.72, 18.569], [12.116, -21.373, 18.574], [11.437, -18.491, 18.554], [10.694, -15.633, 18.519], [9.973, -23.404, 18.539], [14.963, -22.199, 18.54], [14.269, -19.348, 18.558], [13.54, -16.461, 18.569], [12.804, -24.234, 18.563], [8.822, -22.182, 20.853], [8.114, -19.321, 20.853], [7.406, -16.46, 20.853], [6.698, -13.599, 20.853], [5.99, -10.738, 20.853], [11.653, -22.999, 20.853], [10.946, -20.138, 20.853], [10.238, -17.278, 20.853], [9.53, -14.417, 20.853], [14.485, -23.817, 20.853], [13.777, -20.956, 20.853], [13.069, -18.095, 20.853], [12.361, -15.234, 20.853], [9.766, -18.912, 23.206], [9.058, -16.052, 23.206], [8.35, -13.191, 23.206], [7.642, -20.956, 23.206], [6.934, -18.095, 23.206], [12.597, -19.73, 23.206], [11.889, -16.869, 23.206], [11.182, -14.008, 23.206], [10.474, -21.773, 23.206], [6.226, -15.234, 23.206], [14.721, -17.686, 23.206], [14.013, -25.452, 23.206], [13.305, -22.591, 23.206]]}, "work_of_adhesion_is_capped": "The calculated work to part is larger than the metal's own work of cohesion, so the work of adhesion is the latter. The work to part is the interface's, and a margin of under about 0.1 J/m² doesn't settle which would break first.", "notes_on_the_results": {"warnings": ["By PET-MAD's energies of known phases, these two would react, by 0.04 eV an atom. This is their contact before any new phase has grown."]}, "run_times": ["search of a film's placings with PET-MAD (160 atoms): 74 s on 16 vCPUs (AMD EPYC).", "r²SCAN+rVV10 relaxation of a slab, 5 runs (52 to 160 atoms): 54 to 294 s each on 16 vCPUs (AMD EPYC, Intel Xeon)."]}